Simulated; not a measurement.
{"formula": "Pt6Ag5", "space_group": "C2/m", "property": "electric field gradients and quadrupole couplings", "method": {"name": "r²SCAN", "program": "our DFT code", "known_error": "In our tests on 74 crystals, 83 quadrupole couplings of various elements lay typically 10% from the measured ones, and within 25% four times in five, though small ones can be far off."}, "notes": ["The gradients are for atoms at rest. Vzz is the tensor's principal value of largest size. A site's number counts its element's sites in the structure's order. The gradients are calculated with harder PAW data than usual, which can change the gradients at elements other than Pt by about a tenth.", "Spin–orbit coupling is left out, which can move the gradients at and beside Pt. In our tests it moved some heavy elements' by next to nothing, and Bi's in Bi₂Se₃ by over half."], "caution": "Some of these results are doubtful; see the notes after them.", "values": {"sites": {"Ag1": {"Vzz_1e21_V_per_m2": -5.09, "asymmetry": 0.46}, "Ag2": {"Vzz_1e21_V_per_m2": -3.09, "asymmetry": 0.46}, "Ag3": {"Vzz_1e21_V_per_m2": -3.4, "asymmetry": 0.63}}}, "structure": {"cell": {"a": 14.903, "b": 2.789, "c": 8.51, "beta": 93.91}, "sites": [["Pt", "4i", 0.1875, 0, 0.901], ["Pt", "4i", 0.2731, 0, 0.3735], ["Pt", "4i", 0.4466, 0, 0.2647], ["Ag", "2a", 0, 0, 0], ["Ag", "4i", 0.0855, 0, 0.4482], ["Ag", "4i", 0.3652, 0, 0.82]], "relaxed_in": "r²SCAN", "starting_structure": "a calculated one from the Alexandria database"}, "ground_state": {"method": "r²SCAN", "program": "our DFT code", "energy_above_hull_meV_per_atom": 38, "magnetic_order": "none"}, "notes_on_the_results": {"notes": ["At Pt1, a coarser mesh of k-points changes the gradient by 17%.", "At Pt2, a coarser mesh of k-points changes the gradient by 14%.", "At Pt3, a coarser mesh of k-points changes the gradient by 23%.", "By Löwdin's projections, Pt1's d orbitals hold 9.04 electrons, and dxy + dx²−y² − (dxz + dyz)/2 − dz² is +0.08, with z along the axis of Vzz; Pt2's d orbitals hold 9.06 electrons, and dxy + dx²−y² − (dxz + dyz)/2 − dz² is −0.29, with z along the axis of Vzz; Pt3's d orbitals hold 9.15 electrons, and dxy + dx²−y² − (dxz + dyz)/2 − dz² is −0.03, with z along the axis of Vzz. These counts move charge from anions to cations, so they compare only between sites with like neighbours, and to about 0.03 electron. A positive imbalance makes Vzz more positive, but uneven p orbitals, which aren't counted, often outweigh it.", "The gradient at Pt1, Pt2 and Pt3 is what is left of large parts that cancel. In our repeats of gradients over 0.3 × 10²¹ V/m² that passed our other checks, our DFT code's and VASP's sizes differed by over a quarter at 3 of 36 sites of Pd and 12 of 55 of Pt.", "At Ag1, Ag2 and Ag3, a coarser mesh of k-points may change the gradient by up to a quarter, or by 0.04 × 10²¹ V/m² where it is small."]}, "run_times": {"this_property": ["Our DFT code, r²SCAN single point with electric field gradients, 2 runs (11 atoms, 800 eV cutoff): 40 s (540 k-points) and 1.7 min (1,152 k-points) on 16 vCPUs (Intel Xeon).", "Our DFT code, r²SCAN single point (11 atoms, 540 k-points): 14 s on 16 vCPUs (AMD EPYC).", "Together these used 41 vCPU-minutes."]}}